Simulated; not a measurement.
{"formula": "ScB3O6", "space_group": "C2", "property": "Bader charges", "method": {"name": "r²SCAN, with Bader's analysis of the density", "program": "our DFT code", "known_error": "In our tests on over 100 crystals, our DFT code's and VASP's mean charges of an element differed by 0.01 e in the median, and by about 0.3 e at most, in perchlorates, where our DFT code's match a calculation with all the electrons."}, "notes": ["Sites are numbered by element in the order of the structure's list, and are given only where an element's atoms differ by 0.05 e or more.", "A Bader charge is not an oxidation state: in a salt it's usually smaller, and in an alloy it also counts how the atoms share the space.", "Our own script averages the atoms' charges, and gives any maximum of the density on a bond between two like atoms of a non-metal or metalloid to those atoms.", "The remaining notes are on the crystal's structure and ground state.", "The gap in r²SCAN is typically 20 to 30% too narrow, by our tests."], "values": {"mean_charges_e": {"Sc": 2.18, "B": 2.43, "O": -1.58}, "charges_of_unlike_sites_e": {"O1": -1.59, "O2": -1.63, "O3": -1.53}, "mean_basin_volumes_Å3": {"Sc": 9.3, "B": 1.5, "O": 16.7}}, "structure": {"cell": {"a": 6.078, "b": 5.854, "c": 6.479, "beta": 94.95}, "sites": [["Sc", "2a", 0, 0, 0], ["B", "2b", 0, 0.8787, 0.5], ["B", "4c", 0.2181, 0.1877, 0.7052], ["O", "4c", 0.0531, 0.0212, 0.6874], ["O", "4c", 0.1869, 0.7414, 0.4657], ["O", "4c", 0.2458, 0.7659, 0.0943]], "relaxed_in": "r²SCAN", "starting_structure": "a calculated one, made by putting other elements into a structure from the Materials Project or the Crystallography Open Database and relaxing it with the learned potential PET-OMat"}, "ground_state": {"method": "r²SCAN", "program": "our DFT code", "energy_above_hull_meV_per_atom": 42, "magnetic_order": "none"}, "run_times": {"this_property": ["Our DFT code, r²SCAN single point with Bader charges (10 atoms, 324 k-points): 28 s on 4 vCPUs (AMD EPYC)."]}}